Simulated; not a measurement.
{"formula": "TlGdMo2O8", "space_group": "P-3m1", "property": "band gap", "method": {"name": "HSE06, without phonons or spin–orbit coupling, but for the values that name the coupling", "program": "dft", "known_error": "In our tests on 35 oxides of early transition metals to which it gave over 4 eV, HSE06's gap was always wider than the measured one, mostly an edge of absorption, by 1.0 eV on average."}, "notes": ["That is with the moments along c, and is only an estimate, since a magnet's band edges may be other states in the two methods.", "The remaining notes are on the crystal's structure and ground state.", "r²SCAN can choose the wrong magnetic order, or give one to a crystal that really has none."], "caution": "The crystal's structure or ground state is in some doubt; see the notes after the results.", "structure": {"cell": {"a": 6.015, "c": 7.584}, "sites": [["Tl", "1a", 0, 0, 0], ["Gd", "1b", 0, 0, 0.5], ["Mo", "2d", "1/3", "2/3", 0.2359], ["O", "2d", "1/3", "2/3", 1.0091], ["O", "6i", 0.1716, 0.8284, 0.3128]], "relaxed_in": "r²SCAN", "starting_structure": "a calculated one from the Open Quantum Materials Database"}, "values": {"band_gap_eV": 4.99, "gap_type": "direct", "valence_top_at": "A", "conduction_bottom_at": "A", "least_direct_gap_eV": 4.99, "band_gap_with_spin_orbit_eV": 4.95}, "ground_state": {"method": "r²SCAN", "program": "dft", "energy_above_hull_meV_per_atom": 39, "band_gap_eV": 4.12, "band_gap_with_spin_orbit_eV": 4.08, "magnetic_order": "ferromagnetic", "kind_of_order_is_decided_in_this_method": false}, "notes_on_the_results": {"notes": ["Both edges belong to the majority spin.", "The gap with spin–orbit coupling is HSE06's, less the 0.04 eV that the coupling takes from the gap in r²SCAN on this structure.", "The remaining notes are on the crystal's structure and ground state.", "The crystal lies 39 meV per atom above another structure of this formula, one from the Materials Project in space group Pbcn.", "The magnetic order is undecided, since the lowest states are too close to rank with confidence.", "The gap depends on the order: in r²SCAN and on the same k-points, another state, with opposed spins and no net moment, has a gap that is 0.08 eV wider."]}, "run_times": {"this_property": ["HSE06 single point with band energies (12 atoms, 18 k-points, bands at 2 k-points, spin-polarised): 28 s on 16 vCPUs (Intel Xeon)."]}}